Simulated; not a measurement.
{"formula": "Li2UGeSe4", "space_group": "P2/m", "property": "magnetic ordering temperature, exchange couplings and magnons", "method": {"name": "r²SCAN fit to collinear orders' energies, with a classical Monte Carlo", "program": "The DFT code and UppASD 6.0.2", "known_error": "Our tests had too few crystals with such spins to give its error."}, "notes": ["The couplings are from the energies of collinear orders, with the relaxed crystal held. 20 runs were made, in cells of up to 32 atoms. The k-meshes have 24 to 60 points.", "The Curie–Weiss temperature is much rougher than an ordering temperature, and can have the wrong sign where couplings compete.", "With the same couplings, quantum spins S would have mean-field and Curie–Weiss temperatures (S + 1)/S times as large as these classical ones.", "The remaining notes are on the crystal's structure and ground state.", "A partly filled 5f shell has several states in r²SCAN, and a calculation can end in one that is up to 0.1 eV per atom above the lowest, with another gap and another ranking of the magnetic orders.", "The ground state's moments on uranium are the spins alone, without the orbital moments that spin–orbit coupling brings. The real moments on uranium, and their order, may be quite different, or they may vanish.", "r²SCAN puts the filled 5f levels of uranium too high and the empty ones too low, so the real gap may be much wider than r²SCAN's.", "r²SCAN can choose the wrong magnetic order, or give one to a crystal that really has none."], "caution": "Some of these results are doubtful; see the notes after them.", "structure": {"cell": {"a": 6.768, "b": 4.087, "c": 7.05, "beta": 109.75}, "sites": [["Li", "1a", 0, 0, 0], ["Li", "1f", 0, 0.5, 0.5], ["U", "1e", 0.5, 0.5, 0], ["Ge", "1g", 0.5, 0, 0.5], ["Se", "2m", 0.2483, 0, 0.7469], ["Se", "2n", 0.2555, 0.5, 0.2478]], "relaxed_in": "r²SCAN", "starting_structure": "a calculated one from the Alexandria database"}, "values": {"neel_temperature_K": null}, "ground_state": {"method": "r²SCAN", "program": "dft", "energy_above_hull_meV_per_atom": 41, "magnetic_order": "antiferromagnetic"}, "notes_on_the_results": {"notes": ["Because of the f moments of U, none of the figures below is given as a value.", "They are fitted to E = −Σ J e·e over pairs of unit vectors, so a positive J favours parallel spins. There are 7 couplings, out to 8.2 Å, which take in those of longer bonds. Of the couplings, 2 are too small to tell from none, and taken as none. The fit misses the energies by 0.05 meV per spin, where those energies span 15 meV per spin. The spins are U 2.0 μB, by the orders' net moments. Spin–orbit coupling is left out, and the functional describes the f moments of U badly, so what follows may be far from the truth.", "The chief couplings in meV, each with the first atom's number of such neighbours and how their spins lie: U–U +7.22 (2 at 4.09 Å, parallel), −0.16 (2 at 7.05 Å, opposed), −0.11 (2 at 7.95 Å, opposed), −0.16 (4 at 8.15 Å, opposed), +0.08 (2 at 8.17 Å, parallel).", "All of one atom's couplings add up to: U +15.8 meV. In such a sum each counts as positive where it favours this order. In the model, parallel spins lie 1.2 meV per spin above this order, with the structure held.", "In the model this order is stable against every small turn, so no spiral, canting or other order lies lower.", "In a classical Monte Carlo (UppASD) it orders at 21 K, against 61 K in mean field. In one direction its order has next to no stiffness, since its layers or chains are hardly coupled or since couplings cancel, and a lone layer or chain of such spins never quite orders. So the Monte Carlo's figure is only an estimate: the temperature at which the order spreads across the finite sample that was simulated, or across one of its layers. Whether and where the real crystal orders would depend on its anisotropy and on quantum fluctuations, which are left out. The Curie–Weiss temperature is +52 K for these classical spins.", "Magnons, by UppASD's linear spin-wave theory without anisotropy: their band is 30 meV wide, and long waves travel at 2.7 km/s in the fastest direction and 0.46 in the slowest."]}, "run_times": {"this_property": ["r²SCAN single point, 20 runs (spin-polarised): from 13 s (16 atoms, 60 k-points) to 87 s (32 atoms, 24 k-points) on 16 vCPUs (Intel Xeon), summing to 8.0 min.", "UppASD, classical Heisenberg Monte Carlo temperature scan with the model's ground state and spin waves (2 spins and 12 couplings per cell, supercells of some thousands of spins): 19 s on 16 vCPUs (AMD EPYC).", "Together these used 2.2 vCPU-hours."]}}